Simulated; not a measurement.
{"formula": "Ca2MgMn2O8·2H2O", "space_group": "P-1", "property": "refractive index and optical absorption", "method": {"name": "r²SCAN+U by independent particles, moved to HSE06's gap, without excitons, local fields, phonons or spin–orbit coupling", "program": "dft", "known_error": "We have no test on magnets, and in our tests on 54 other crystals with direct gaps over 1.2 eV, it missed the refractive index measured below the gap by 3% on average."}, "notes": ["In a magnet one shift for all transitions is crude, and those within an ion's own shell, which colour many such crystals, are missing.", "The onsets share the error of HSE06's gap. In our tests on 44 magnetic insulators of 3d metals, HSE06 missed the measured gap, mostly an edge of absorption, by 0.7 eV on average, and was usually too wide.", "Coordinates of k are in the reciprocal axes of the conventional cell.", "The remaining notes are on the crystal's structure and ground state.", "In our tests on oxides, the gap in r²SCAN with a U missed measured ones by 0.5 eV on average, and was about as often too wide as too narrow.", "r²SCAN+U can choose the wrong magnetic order, or give one to a crystal that really has none."], "values": {"refractive_index_at_long_wavelengths": 1.93, "electronic_permittivity": 3.71, "refractive_index_at_589_nm": 1.98, "refractive_index_at_589_nm_by_polarisation": {"at 40° from a": 1.93, "at 50° from a": 1.96, "at 35° from b": 2.07}, "birefringence_at_long_wavelengths": 0.122, "birefringence_at_589_nm": 0.14, "abbe_number": 21, "onset_of_direct_absorption_at_1_per_μm_eV": 3.76, "onset_above_band_gap_eV": 0.12, "onset_of_direct_absorption_at_10_per_μm_eV": 3.82, "direct_absorption_at_589_nm_per_μm": 0, "efficiency_of_an_ideal_solar_cell_0.5_μm_thick_by_direct_absorption_percent": 0.4}, "structure": {"cell": {"a": 5.559, "b": 5.811, "c": 6.965, "alpha": 108.03, "beta": 97.69, "gamma": 108.49}, "sites": [["Ca", "2i", 0.3466, 0.6946, 0.2245], ["Mg", "1a", 0, 0, 0], ["Mn", "2i", 0.329, 0.6665, 0.7534], ["O", "2i", 0.0813, 0.6604, 0.8756], ["O", "2i", 0.0753, 0.9526, 0.2747], ["O", "2i", 0.284, 0.3524, 0.6159], ["O", "2i", 0.3605, 0.8452, 0.6077], ["O", "2i", 0.3949, 0.2483, 0.0546], ["H", "2i", 0.0739, 0.1615, 0.689], ["H", "2i", 0.1569, 0.1202, 0.3995]], "relaxed_in": "r²SCAN+U (U = 1.7 eV on Mn)", "starting_structure": "a calculated one from the Open Quantum Materials Database"}, "ground_state": {"method": "r²SCAN+U", "program": "dft", "energy_above_hull_meV_per_atom": 70, "magnetic_order": "antiferromagnetic"}, "notes_on_the_results": {"notes": ["Every transition is moved up by 1.43 eV, which makes the least direct gap 3.76 eV, as in HSE06. The band gap in HSE06 is 3.64 eV, and without phonons nothing is absorbed between the two.", "The transition across r²SCAN+U's least direct gap, at the zone-boundary point k = (0.5, −0.5, 0), is weak: its Kane energy 2|p|²/m is 0.13 eV, as a mean over polarisations. The first transition at that point whose mean Kane energy is 1 eV or more lies 2.60 eV higher. But absorption is strong just above that gap, so the transition across the least direct gap doesn't describe the edge.", "The polarisations' onsets lie close together: their spread, from where one reaches 1 per μm to where all do, is 0.04 eV.", "Up to 11 eV, the mean ε₂, smoothed by 0.1 eV, has peaks of 1.5 at 4.0 eV and 4.9 at 6.4 eV."]}, "run_times": {"this_property": ["HSE06 single point with band energies (19 atoms, 48 k-points, bands at 8 k-points, spin-polarised): 2.0 min on 16 vCPUs (Intel Xeon).", "r²SCAN+U single point with independent-particle optics (19 atoms, 210 k-points, 130 bands, k·p interpolation between the k-points, spin-polarised): 2.7 min on 16 vCPUs (Intel Xeon).", "r²SCAN+U single point with independent-particle optics (19 atoms, 210 k-points, 1 k-point for the optics, 46 empty bands, spin-polarised): 1.9 min on 16 vCPUs (Intel Xeon).", "Together these used 1.7 vCPU-hours."]}}